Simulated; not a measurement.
{"material": "Ti(0001) on LaOCl(001) (matlockite structure)", "family": "metal films on oxides and halides", "design": {"metal": "Ti(0001)", "substrate": "LaOCl(001)"}, "interface": "Ti(0001) on LaOCl(001) (matlockite structure)", "metal_structure": "hcp", "model": "A clean film on a clean face, at 0 K. It is strained to a common cell with at least six of its atoms to a layer, and never to a smaller one or a multiple of that, even where the two lattices match, so it usually meets the face at many different sites. The work of adhesion is the work to part them, or twice the metal's surface energy if that is less. The contact angle follows from it by the Young–Dupré equation.", "method": "r²SCAN+rVV10 with PAW at 450 eV, in the DFT code. The learned potential PET-MAD searched for the face's reconstruction and the film's placing, and DFT relaxed the lowest that it found, with the ceramic's lower half held and the film's outer layers rigid. There is no dipole correction. Each material's crystal and surface energy, and an insulator's band edges, were calculated once beforehand, and aren't among this design's timed runs.", "check_against_measurements": {"summary": "The work of adhesion was compared with published wetting, mostly read at second hand (Harding 1970, Ogino 1973, Li 1992, Gladkikh 2015, and others). Nearly all is of liquid drops, whose works were divided by 0.78, the median ratio of the liquids' measured tensions to the calculated surface energies. On 46 pairs, changes were 0.73 J/m² off, against 0.84 for predicting none, but changes of substrate alone were no better than predicting none, and Fe, Co and Ni on silica came out about 1 J/m² too low. So the least change is supported only for a change of metal. A single contact angle, fitted to all pairs, does better, at 0.60. Pairs that reacted in the laboratory were left out, though some are allowed here, such as Ti on MgO. The angle was not scored, and the height and the barrier are unchecked. Three pairs that were found later, on Y₂O₃ and BaTiO₃, were missed by 0.4 to 0.6 J/m², and leave those figures nearly as they are. Only 16 of the listed crystals were compared, so the rest are unchecked, as are films of Sb, Bi and compounds.", "properties": {"work of adhesion": {"bar": "missed, with an error in a change of 0.73 J/m² where at most 0.45 was allowed, and 73% of signs right where 80% were needed", "least_change_taken_as_resolved": "0.8 J/m²"}}, "failed": {"a work of adhesion's change between two substrates": "an error in a change of 0.68 J/m², against a bar of 0.45 and 0.60 for predicting no change"}}, "known_limit": "The work to part is the strained film's, while the metal's surface energy is the unstrained one. The contact angle, the cap on the work of adhesion and any interface energy therefore mix the two, and may be biased where the strain changes the film's area by over 5%, as it does in this cell. The size of that bias wasn't calculated.", "work_of_adhesion_J_per_m2": 1.03, "work_to_part_J_per_m2": 1.03, "work_to_part_before_sides_relax_J_per_m2": 1.2, "work_to_part_by_PET_MAD_J_per_m2": 0.75, "contact_angle_degrees": 125, "metal_surface_energy_J_per_m2": 2.4, "ceramic_surface_energy_mean_of_both_faces_J_per_m2": 0.38, "first_layer_above_highest_ceramic_atom_angstrom": 2.01, "first_layer_to_nearest_ceramic_atom": {"Ti–Cl": {"least_angstrom": 2.35, "mean_angstrom": 2.71}, "Ti–La": {"least_angstrom": 3.83, "mean_angstrom": 3.94}, "Ti–O": {"least_angstrom": 4.59, "mean_angstrom": 4.94}}, "in_the_top_angstrom_of_a_cell_of_the_bare_face": "1 Cl", "area_angstrom2": 84.1, "film_principal_strains": [-0.0095, -0.0469], "angle_as_laid_between_film_shortest_in_plane_bond_and_face_shortest_repeat_degrees": 14.0, "k_mesh": [5, 2, 1], "electron_barrier_with_HSE06_edges_eV": 1.31, "ceramic_HSE06_gap_on_its_mesh_eV": 5.64, "barrier_range_over_the_middle_atoms_eV": 0.23, "barrier_definition": "The bulk's HSE06 conduction edge, lined up on the electrostatic potential at the slab's middle atoms, less the slab's r²SCAN+rVV10 Fermi level. The range is the span of those atoms' line-ups. That span is between single sites of a thin, relaxed slab, and isn't the mean's error. In 173 test designs the innermost atoms alone moved the mean by at most about 0.25 eV.", "bulk_HSE06_and_r2SCAN_edges_seconds_on_16_CPUs": 13, "crystals": ["LaOCl is indexed in P4/nmm, with a = 4.102 Å, c = 6.897 Å, as DFT relaxed it. It started from the Crystallography Open Database's entry 2101549, which PET-MAD relaxed first."], "structure_relaxed_by_PET_MAD": {"cell_angstrom": [[4.102, 4.102, 0.0], [-8.203, 12.305, 0.0], [0.0, 0.0, 32.425]], "elements": ["Cl", "Cl", "Cl", "Cl", "Cl", "La", "La", "La", "La", "La", "O", "O", "O", "O", "O", "O", "O", "O", "O", "O", "La", "La", "La", "La", "La", "Cl", "Cl", "Cl", "Cl", "Cl", "Cl", "Cl", "Cl", "Cl", "Cl", "La", "La", "La", "La", "La", "O", "O", "O", "O", "O", "O", "O", "O", "O", "O", "La", "La", "La", "La", "La", "Cl", "Cl", "Cl", "Cl", "Cl", "Ti", "Ti", "Ti", "Ti", "Ti", "Ti", "Ti", "Ti", "Ti", "Ti", "Ti", "Ti", "Ti", "Ti", "Ti", "Ti", "Ti", "Ti", "Ti", "Ti", "Ti", "Ti", "Ti", "Ti", "Ti", "Ti", "Ti", "Ti", "Ti", "Ti", "Ti", "Ti", "Ti", "Ti", "Ti", "Ti", "Ti", "Ti", "Ti", "Ti", "Ti", "Ti", "Ti", "Ti", "Ti", "Ti", "Ti", "Ti"], "positions_angstrom": [[-2.052, 8.202, 5.5], [-2.052, 12.303, 5.5], [-6.153, 12.303, 5.5], [2.05, 4.1, 5.5], [-2.052, 4.1, 5.5], [-4.103, 10.253, 6.896], [-4.103, 14.354, 6.896], [-0.002, 2.05, 6.896], [-0.002, 6.151, 6.896], [-0.002, 10.253, 6.896], [-4.103, 8.202, 8.108], [-4.103, 12.303, 8.108], [4.1, 4.1, 8.108], [-0.002, 4.1, 8.108], [-0.002, 8.202, 8.108], [-2.052, 10.253, 8.108], [-6.154, 10.253, 8.108], [2.049, 2.05, 8.108], [2.049, 6.151, 8.108], [-2.052, 6.151, 8.108], [-2.052, 8.202, 9.319], [-2.052, 12.303, 9.319], [-6.154, 12.303, 9.319], [2.049, 4.1, 9.319], [-2.052, 4.1, 9.319], [-4.102, 10.254, 10.651], [-4.102, 14.355, 10.651], [0.0, 2.051, 10.651], [0.0, 6.152, 10.651], [-4.102, 6.152, 10.651], [-2.054, 8.206, 12.529], [-2.056, 12.308, 12.522], [-6.157, 12.308, 12.529], [2.053, 4.101, 12.524], [-2.059, 4.112, 12.522], [-4.109, 10.261, 13.837], [-4.104, 14.356, 13.793], [0.004, 2.051, 13.782], [-0.01, 6.167, 13.782], [-0.008, 10.261, 13.789], [-4.108, 8.171, 15.057], [-4.104, 12.346, 15.06], [4.1, 4.118, 15.09], [-0.002, 4.11, 15.032], [-0.003, 8.203, 15.088], [-2.018, 10.26, 15.057], [-6.193, 10.256, 15.059], [2.038, 2.055, 15.089], [2.051, 6.162, 15.031], [-2.045, 6.16, 15.088], [-2.058, 8.209, 16.244], [-2.055, 12.31, 16.266], [-6.161, 12.31, 16.255], [2.039, 4.119, 16.201], [-2.047, 4.106, 16.209], [-4.101, 10.259, 17.201], [-4.309, 14.513, 17.913], [-0.188, 2.249, 17.8], [0.169, 5.998, 17.741], [0.154, 10.055, 17.954], [-4.89, 23.297, 19.893], [-6.806, 21.156, 20.007], [-4.128, 20.511, 19.627], [-6.163, 18.465, 19.638], [-3.405, 17.697, 19.969], [-0.737, 16.999, 19.862], [-5.542, 15.78, 19.964], [-2.675, 15.04, 19.851], [-0.047, 14.375, 19.542], [-2.051, 12.284, 20.175], [-7.597, 24.012, 19.869], [-9.69, 21.907, 19.877], [-6.327, 22.733, 22.196], [-8.399, 20.65, 22.186], [-5.604, 19.932, 22.124], [-3.583, 22.005, 21.997], [-4.985, 17.254, 22.201], [-2.23, 16.549, 22.225], [-2.928, 19.301, 22.183], [-4.256, 14.483, 22.089], [-1.503, 13.854, 22.202], [0.478, 15.836, 22.2], [-9.018, 23.341, 22.254], [-7.026, 25.449, 22.17], [-4.792, 23.227, 24.612], [-6.842, 21.176, 24.612], [-4.108, 20.492, 24.612], [-6.159, 18.442, 24.612], [-3.425, 17.758, 24.612], [-0.69, 17.074, 24.612], [-5.475, 15.707, 24.612], [-2.741, 15.024, 24.612], [-0.007, 14.34, 24.612], [-2.057, 12.289, 24.612], [-7.526, 23.91, 24.612], [-9.577, 21.86, 24.612], [-6.387, 22.771, 26.925], [-8.438, 20.72, 26.925], [-5.703, 20.037, 26.925], [-3.652, 22.087, 26.925], [-5.02, 17.302, 26.925], [-2.285, 16.619, 26.925], [-2.969, 19.353, 26.925], [-4.336, 14.568, 26.925], [-1.602, 13.884, 26.925], [0.449, 15.935, 26.925], [-9.121, 23.455, 26.925], [-7.07, 25.505, 26.925]]}, "structure_relaxed_by_DFT": {"cell_angstrom": [[4.102, 4.102, 0.0], [-8.203, 12.305, 0.0], [0.0, 0.0, 32.425]], "elements": ["Cl", "Cl", "Cl", "Cl", "Cl", "La", "La", "La", "La", "La", "O", "O", "O", "O", "O", "O", "O", "O", "O", "O", "La", "La", "La", "La", "La", "Cl", "Cl", "Cl", "Cl", "Cl", "Cl", "Cl", "Cl", "Cl", "Cl", "La", "La", "La", "La", "La", "O", "O", "O", "O", "O", "O", "O", "O", "O", "O", "La", "La", "La", "La", "La", "Cl", "Cl", "Cl", "Cl", "Cl", "Ti", "Ti", "Ti", "Ti", "Ti", "Ti", "Ti", "Ti", "Ti", "Ti", "Ti", "Ti", "Ti", "Ti", "Ti", "Ti", "Ti", "Ti", "Ti", "Ti", "Ti", "Ti", "Ti", "Ti", "Ti", "Ti", "Ti", "Ti", "Ti", "Ti", "Ti", "Ti", "Ti", "Ti", "Ti", "Ti", "Ti", "Ti", "Ti", "Ti", "Ti", "Ti", "Ti", "Ti", "Ti", "Ti", "Ti", "Ti"], "positions_angstrom": [[-2.052, 8.202, 5.5], [-2.052, 12.303, 5.5], [-6.153, 12.303, 5.5], [2.05, 4.1, 5.5], [-2.052, 4.1, 5.5], [-4.103, 10.253, 6.896], [-4.103, 14.354, 6.896], [-0.002, 2.05, 6.896], [-0.002, 6.151, 6.896], [-0.002, 10.253, 6.896], [-4.103, 8.202, 8.108], [-4.103, 12.303, 8.108], [4.1, 4.1, 8.108], [-0.002, 4.1, 8.108], [-0.002, 8.202, 8.108], [-2.052, 10.253, 8.108], [-6.154, 10.253, 8.108], [2.049, 2.05, 8.108], [2.049, 6.151, 8.108], [-2.052, 6.151, 8.108], [-2.052, 8.202, 9.319], [-2.052, 12.303, 9.319], [-6.154, 12.303, 9.319], [2.049, 4.1, 9.319], [-2.052, 4.1, 9.319], [-4.102, 10.254, 10.651], [-4.102, 14.355, 10.651], [0.0, 2.051, 10.651], [0.0, 6.152, 10.651], [-4.102, 6.152, 10.651], [-2.045, 8.193, 12.483], [-2.051, 12.3, 12.471], [-6.159, 12.305, 12.488], [2.053, 4.095, 12.485], [-2.05, 4.099, 12.483], [-4.1, 10.245, 13.822], [-4.107, 14.353, 13.8], [-0.002, 2.047, 13.81], [0.007, 6.144, 13.806], [0.003, 10.245, 13.791], [-4.103, 8.159, 15.01], [-4.098, 12.329, 15.007], [4.098, 4.106, 15.067], [0.001, 4.097, 15.017], [0.003, 8.189, 15.055], [-2.014, 10.248, 15.008], [-6.186, 10.242, 15.01], [2.038, 2.046, 15.066], [2.053, 6.148, 15.018], [-2.04, 6.146, 15.056], [-2.048, 8.195, 16.234], [-2.05, 12.297, 16.261], [-6.149, 12.291, 16.235], [2.051, 4.095, 16.248], [-2.052, 4.102, 16.239], [-4.088, 10.236, 17.162], [-4.198, 14.408, 17.755], [-0.21, 2.265, 17.696], [0.203, 5.971, 17.672], [0.071, 10.154, 17.783], [-4.845, 23.258, 19.824], [-6.882, 21.248, 19.977], [-4.091, 20.489, 19.605], [-6.143, 18.435, 19.616], [-3.376, 17.688, 19.798], [-0.716, 16.978, 19.784], [-5.449, 15.698, 19.947], [-2.66, 15.022, 19.773], [-0.008, 14.339, 19.515], [-2.08, 12.305, 20.12], [-7.52, 24.013, 19.79], [-9.678, 21.858, 19.795], [-6.271, 22.744, 22.126], [-8.4, 20.606, 22.106], [-5.599, 19.938, 22.004], [-3.524, 21.955, 21.946], [-4.928, 17.264, 22.087], [-2.252, 16.564, 22.124], [-2.927, 19.249, 22.068], [-4.157, 14.386, 22.013], [-1.438, 13.882, 22.103], [0.461, 15.777, 22.11], [-8.94, 23.283, 22.084], [-7.011, 25.449, 22.087], [-4.817, 23.253, 24.52], [-6.868, 21.202, 24.52], [-4.133, 20.519, 24.52], [-6.184, 18.468, 24.52], [-3.45, 17.785, 24.52], [-0.715, 17.101, 24.52], [-5.5, 15.734, 24.52], [-2.766, 15.05, 24.52], [-0.032, 14.367, 24.52], [-2.082, 12.316, 24.52], [-7.551, 23.937, 24.52], [-9.602, 21.886, 24.52], [-6.412, 22.798, 26.833], [-8.463, 20.747, 26.833], [-5.728, 20.063, 26.833], [-3.678, 22.114, 26.833], [-5.045, 17.329, 26.833], [-2.31, 16.645, 26.833], [-2.994, 19.38, 26.833], [-4.361, 14.594, 26.833], [-1.627, 13.911, 26.833], [0.424, 15.962, 26.833], [-9.146, 23.481, 26.833], [-7.096, 25.532, 26.833]]}, "notes_on_the_results": {"warnings": ["The ceramic itself would cleave for less than the work of adhesion, at 0.76 J/m²."]}, "run_times": ["search of a film's placings with PET-MAD (108 atoms): 52 s on 16 vCPUs (AMD EPYC).", "r²SCAN+rVV10 relaxation of a slab, 5 runs (48 to 108 atoms): 39 to 622 s each on 16 vCPUs (AMD EPYC, Intel Xeon).", "r²SCAN+rVV10 levels of a slab (108 atoms): 128 s on 16 vCPUs (AMD EPYC)."]}